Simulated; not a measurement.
{"fragment": "CH3CH2CHCH2", "formula": "C4H8", "face": "Ru(10-11)", "about": "Part of a network of reactions for the thermal atomic layer deposition of Ru on itself. The slab was cut from the crystal at rev-vdW-DF2's lattice (a = 2.711, c = 4.276 Å), and is 6.5 Å thick, with its lowest 50% of atoms held. In rev-vdW-DF2 its surface energy is 10% above that of the lowest face that was tried, (0001). In rev-vdW-DF2's tests of this slab with Cl, CO and an adatom, a finer k-mesh than the energies' moved an energy of adsorption by up to 0.02 eV (1.0%), a wider cell (where the site was the same) by 0.008 eV (0.4%), and more held layers by 0.09 eV (4.8%), where the percentages are of those energies' mean size.", "method": "Plane-wave PAW DFT. rev-vdW-DF2 made the structures and vibrations, from starts that learned potentials proposed, and r²SCAN+rVV10, optB88-vdW and RPBE are single points on those structures. optB88-vdW is close kin to rev-vdW-DF2, so their agreement shows little, and RPBE has no dispersion, so it binds large fragments too weakly. A star marks what is adsorbed. Each fragment is alone in its cell on a clean face, where a film that grows is crowded and rough. Energies are electronic, with no zero-point energy unless they say so. The slab is Ru56, with its lowest 28 atoms held, in a cell of 0.93 nm² by 25 Å, with a dipole correction. Its k-mesh is 2×2 shifted for structures and 3×3 for energies, which are extrapolated from a Gaussian smearing of 0.2 eV. Each energy had a search for lower electronic states. rev-vdW-DF2's also tested for a magnet, and the other methods have spin only where it found one. Free molecules and solids were relaxed in rev-vdW-DF2 too, in cells and meshes of their own, and each method has one cutoff for them and the slab. Atoms count as bonded within 1.22 times the sum of their covalent radii plus 0.1 Å, and hollows of different stacking aren't told apart. Wavenumbers are with the slab held still, so by the reduced mass the stretch of a bond to one of its atoms is too low, by up to about half where that atom is much the lighter.", "search": "The learned potential PET-MAD relaxed 112 starts, which were made by docking it at random sites. It then tried 64 changes to the lowest. Another learned potential relaxed 144 more starts. DFT relaxed 5 of the proposed structures.", "known_errors": ["Against 9 binding energies of H, O and small molecules on Ru, Rh and Ir, derived from measurements, the mean absolute error was 0.33 eV (29% of the mean size) in rev-vdW-DF2, 0.49 (43%) in r²SCAN+rVV10, 0.33 (29%) in optB88-vdW and 0.29 (25%) in RPBE. In rev-vdW-DF2, all of them were too strong. RPBE's error is mostly that of NH₃ and two alkanes, which it binds too weakly or not at all. In rev-vdW-DF2, 7 differences between them of over 0.2 eV (0.61 on average) were 25% off, and 100% had the right sign. So rev-vdW-DF2 missed our pass mark (0.2 eV and 25%, with differences under 50% off and 85% right in sign). Trends between faces are barely tested. No measured case had a halogen, a precursor or a large ligand, or was on Mo or a compound.", "A random 75 early fragments were searched again, about three times as hard and from another seed. In rev-vdW-DF2 that found a state over 0.1 eV lower (3% of a mean formation energy) in 6 of them, by at most 0.8 eV. The larger ones among them had had about 50 to 65 starts on PET-MAD, where later ones have 112."], "adsorption_energy_eV": {"reaction": "CH3CH2CHCH2(g) → CH3CH2CHCH2*", "rev-vdW-DF2": -1.74, "r²SCAN+rVV10": -2.06, "optB88-vdW": -1.63, "RPBE": -0.47, "range": "1.59 eV, 108% of their mean size (0.43 eV without RPBE)", "signs": "agree"}, "formation_energy_eV": {"reaction": "4 CH4(g) → CH3CH2CHCH2* + 4 H2(g)", "rev-vdW-DF2": 1.73, "r²SCAN+rVV10": 1.83, "optB88-vdW": 1.8, "RPBE": 3.36, "range": "1.63 eV, 75% of their mean size (0.10 eV without RPBE)", "signs": "agree"}, "desorption": {"about": "Whole, by detailed balance with an ideal gas, assuming that every collision sticks with no barrier, on 15 sites a nm². It may react sooner. The adsorbate's atoms vibrate harmonically on a rigid slab, with imaginary modes and those under 50 cm⁻¹ raised to that, which understates the entropy of what is loosely bound.", "°C": [200, 300, 400], "rev-vdW-DF2_zero_point_change_on_adsorbing_eV": -0.06, "free_energy_of_adsorption_at_10_Pa_eV": {"rev-vdW-DF2": [-0.45, -0.17, 0.11], "r²SCAN+rVV10": [-0.77, -0.49, -0.21], "optB88-vdW": [-0.34, -0.06, 0.21]}, "log10_rate_constant_per_s": {"rev-vdW-DF2": [-0.7, 2.5, 4.8], "r²SCAN+rVV10": [-4.2, -0.3, 2.4], "optB88-vdW": [0.4, 3.4, 5.5], "range": [4.6, 3.7, 3.1]}, "unbound_at_this_structure_or_too_weakly_bound_for_a_rate_in": ["RPBE"]}, "in_rev-vdW-DF2": {"bonded": "C to 2 Ru (×2); H to 1 Ru", "bonds_to_the_slab_Å": {"C1–Ru(s)": [2.15, 2.36], "H3–Ru(s)": [2.01], "C4–Ru(s)": [2.15, 2.48]}, "own_bonds_Å": {"C1–H3": 1.14, "C1–C4": 1.46, "C4–H5": 1.15, "C4–C6": 1.52, "C6–C9": 1.52}, "bader_charge_e": -0.32, "bader_charges_e": {"C1": -0.24, "C4": -0.18, "C6": 0.07, "C9": 0.01}, "work_function_eV": {"clean": 5.2, "with_it": 4.38}, "d_band_centre_of_the_bonded_atoms_when_clean_eV": -1.38, "largest_move_of_a_slab_atom_Å": 0.11, "wavenumbers_cm-1": "76 82 120 150 182 272 320 376 441 465 674 750 826 916 988 993 1032 1055 1062 1160 1200 1248 1308 1332 1338 1389 1415 1425 2447 2478 2740 2888 2948 2961 3005 3035", "poses_and_their_eV_above_it_on_the_structures_mesh": [["C to 2 Ru (×2); H to 1 Ru", 0.0], ["C to 2 Ru (×2); H to 1 Ru", 0.02], ["C to 2 Ru; C to 1 Ru", 0.11], ["C to 2 Ru; H to 1 Ru; C to 1 Ru", 0.13]], "structure_Å": "C1 0.00 0.00 1.74; H2 -0.02 -0.88 2.39; H3 1.05 0.44 1.69; C4 -1.06 0.99 1.91; H5 -0.67 2.07 1.88; C6 -2.06 0.81 3.05; H7 -1.56 1.11 3.99; H8 -2.28 -0.27 3.14; C9 -3.35 1.59 2.91; H10 -3.17 2.67 2.77; H11 -4.01 1.46 3.78; H12 -3.94 1.24 2.02; Ru(s) 1.29 -0.13 -0.22; Ru(s) -1.39 -0.13 0.10; Ru(s) -1.34 2.59 0.04"}, "run_times": ["a search for a fragment's poses with the learned potential PET-MAD (68 atoms): 435 s on 16 vCPUs (AMD EPYC).", "relaxations with a learned potential, and not DFT (68 atoms): 32 s on one shared H100.", "rev-vdW-DF2 relaxation of a slab, 6 runs (56 to 68 atoms): 27 to 203 s each on 16 vCPUs (AMD EPYC, Intel Xeon).", "rev-vdW-DF2 single point on a slab, with a search for lower electronic states, 3 runs (56 to 68 atoms): 19 to 386 s each on 16 vCPUs (AMD EPYC).", "r²SCAN+rVV10 single point on a slab, with a search for lower electronic states, 2 runs (56 to 68 atoms): 107 to 165 s each on 16 vCPUs (AMD EPYC).", "optB88-vdW single point on a slab, with a search for lower electronic states, 2 runs (56 to 68 atoms): 68 to 88 s each on 16 vCPUs (Intel Xeon).", "RPBE single point on a slab, with a search for lower electronic states, 2 runs (56 to 68 atoms): 29 to 44 s each on 16 vCPUs (AMD EPYC, Intel Xeon).", "rev-vdW-DF2 force constants of an adsorbate by finite differences in the DFT code, 2 runs (68 atoms): 745 to 1,196 s each on 16 vCPUs (AMD EPYC, Intel Xeon)."]}